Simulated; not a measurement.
{"formula": "Na2Mg3H8", "space_group": "C2/m", "property": "electric field gradients and quadrupole couplings", "method": {"name": "r²SCAN", "program": "dft", "known_error": "In our tests on 74 crystals, 83 quadrupole couplings of various elements lay typically 10% from the measured ones, and within 25% four times in five, though small ones can be far off."}, "notes": ["The gradients are for atoms at rest. Vzz is the tensor's principal value of largest size. A coupling is the size of eQVzz/h, for the isotope's tabulated quadrupole moment Q (Stone, IAEA, INDC(NDS)-0833, 2021). A site's number counts its element's sites in the structure's order.", "Our tests had no ²H.", "The remaining notes are on the crystal's structure and ground state.", "The gap in r²SCAN is typically 20 to 30% too narrow, by our tests."], "structure": {"cell": {"a": 10.968, "b": 6.069, "c": 5.086, "beta": 110.7}, "sites": [["Na", "4i", 0.2837, 0, 0.8465], ["Mg", "2a", 0, 0, 0], ["Mg", "4h", 0, 0.2612, 0.5], ["H", "4i", 0.0961, 0, 0.413], ["H", "4i", 0.3944, 0, 0.5513], ["H", "8j", 0.1037, 0.2175, 0.8925]], "relaxed_in": "r²SCAN", "starting_structure": "a calculated one from the Alexandria database"}, "values": {"sites": {"Na": {"Vzz_1e21_V_per_m2": -0.39, "asymmetry": 0.02, "Vzz_axis": "along a", "isotope": "23Na", "quadrupole_coupling_size_MHz": 0.987, "highest_NQR_line_MHz": 0.494}, "Mg1": {"Vzz_1e21_V_per_m2": 1.08, "asymmetry": 0.77, "isotope": "25Mg", "quadrupole_coupling_size_MHz": 5.18, "highest_NQR_line_MHz": 1.42}, "Mg2": {"Vzz_1e21_V_per_m2": 0.86, "asymmetry": 0.06, "isotope": "25Mg", "quadrupole_coupling_size_MHz": 4.16, "highest_NQR_line_MHz": 1.25}, "H1": {"Vzz_1e21_V_per_m2": -0.162, "asymmetry": 0.48, "isotope": "2H", "quadrupole_coupling_size_MHz": 0.011, "highest_NQR_line_MHz": 0.01}, "H2": {"Vzz_1e21_V_per_m2": -0.39, "asymmetry": 0.15, "isotope": "2H", "quadrupole_coupling_size_MHz": 0.027, "highest_NQR_line_MHz": 0.021}, "H3": {"Vzz_1e21_V_per_m2": -0.32, "asymmetry": 0.34, "isotope": "2H", "quadrupole_coupling_size_MHz": 0.022, "highest_NQR_line_MHz": 0.018}}}, "ground_state": {"method": "r²SCAN", "program": "dft", "energy_above_hull_meV_per_atom": 9, "magnetic_order": "none"}, "run_times": {"this_property": ["r²SCAN single point with electric field gradients (13 atoms, 240 k-points): 5 s on 4 vCPUs (AMD EPYC)."]}}